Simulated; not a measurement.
{"formula": "ZnRh2O4", "space_group": "Fd-3m", "property": "point defect", "of": {"defect": "N on O's site"}, "method": {"name": "r²SCAN supercell at one k-point, searched from several starting structures in PBEsol, corrected for its size, and set against HSE06's band edges", "program": "VASP 6.6.1, with our DFT code for the band edges and the permittivity, and pydefect 0.10.1 for the correction", "known_error": "Twenty-four acceptors' levels were 0.26 eV from measured ones on average, and mostly too deep; formation energies were 0.5 eV off for Schottky and Frenkel pairs, nearly all in halides, and a like calculation of neutral oxygen vacancies was 0.8 eV off."}, "notes": ["Charges from +1 to −1 were calculated, in a supercell of 84 atoms whose images lie 10.4 Å apart. There, at one mean-value k-point, away from Γ, VASP relaxed eight defect structures with PBEsol, and then, with r²SCAN, the best at each charge that the defect held. A relaxation stops, often at its first step in the second functional, once it is predicted to gain under 4 meV more in the first or 8 meV in the second, and that gain is counted. One that runs out of steps may have up to 50 meV left. The size correction (after Kumagai and Oba) uses a static permittivity of 11.0.", "N₂ and O₂ are taken as no richer than at 1000 K and 1 bar, and all else is at 0 K.", "Only the nearest neighbours are listed, so longer bonds may be left out. In such a compound of Rh, HSE06's gap may be too wide as well as too narrow, and the levels' depths err with it. The edges' error also passes into the formation energies of charged states, and of those with a shallow or localised carrier.", "The remaining notes are on the crystal's structure and ground state.", "The gap of an oxide of Zn, Cd, In or tetravalent Sn in r²SCAN is often half the real one."], "caution": "Some of these results are doubtful; see the notes after them.", "values": {"host_band_gap_eV": 2.9, "stable_charges": [0, -1], "further_charges_may_be_stable": true, "transition_levels": [{"charges": "0/-1", "above_valence_band_eV": null, "below_conduction_band_eV": null}], "formation_energy_with_fermi_level_at_valence_band_top_eV": {"0": null, "-1": 3.6}, "formation_energy_with_fermi_level_in_mid_gap_eV": 2.15, "growth_for_these_energies": {"favours_the_defect": "most", "chemical_potentials_from_elements_at_0_K_eV": {"N": -1.03, "O": -1.58}, "in_equilibrium_with": ["N₂ gas at 1000 K and 1 bar", "elemental Rh", "solid ZnO from the Materials Project"]}}, "structure": {"origin_choice": 2, "cell": {"a": 8.521}, "sites": [["Zn", "8a", 0.125, 0.125, 0.125], ["Rh", "16d", 0.5, 0.5, 0.5], ["O", "32e", 0.2599, 0.2599, 0.2599]], "relaxed_in": "r²SCAN", "starting_structure": "a measured one from the Crystallography Open Database"}, "ground_state": {"method": "r²SCAN", "program": "our DFT code", "energy_above_hull_meV_per_atom": 0, "magnetic_order": "none"}, "notes_on_the_results": {"notes": ["Aligned by the mean electrostatic potential, HSE06's valence-band top lies 1.01 eV below r²SCAN's, and its conduction-band bottom 0.55 eV above r²SCAN's, whose gap is 1.34 eV with the supercell's settings. Unless it is said below, a deep level stays put while those edges move, so its depth changes by that edge's shift.", "The level (0/−1) isn't settled: at a charge of 0, the search for a trapped hole found only one that has at most a quarter of its orbital on any one atom, and whose depth this method can't give. Such a carrier can still be a small polaron that one atom shares with its neighbours. By r²SCAN or r²SCAN+rVV10, with the self-interaction taken out, most that we examined had over two thirds of their orbital on seven atoms. It isn't known whether the defect can turn positive.", "At a charge of −1, it has 1 Zn at 1.95 Å and 3 Rh at 1.98 Å, where O had 1 Zn at 1.99 Å and 3 Rh at 2.05 Å.", "These further numbers aren't settled. A state at a charge of 0 isn't counted, since a carrier might trap itself more deeply. If it is counted, then by r²SCAN's own states, at +1, 0 and −1, (0/−1) lies 1.42 eV above the valence-band top. At a charge of 0 the search for a trapped hole found one that is bound by 0.78 eV, but only 19% of it lies on its leading atom. The distortion that traps the hole costs 0.25 eV, so that its light would peak at 1.88 eV.", "These numbers aren't settled, and are only for information. With the Fermi level at the valence-band top, the formation energy came out at 3.38 eV or less at a charge of 0. A bound isn't a run's energy, but that of the next charge with a weakly bound carrier added."]}, "run_times": {"this_property": ["Our DFT code, r²SCAN single point (14 atoms, 4×4×4 k-mesh): 4 s on 4 vCPUs (AMD EPYC 9R14).", "Our DFT code, HSE06 single point with band energies (14 atoms, 5×5×5 k-mesh, bands at 3 k-points): 57 s on 16 vCPUs (AMD EPYC).", "Our DFT code, r²SCAN single point with band energies (14 atoms, 5×5×5 k-mesh, bands at 4 k-points): 7 s on 4 vCPUs (AMD EPYC).", "Our DFT code, r²SCAN DFPT Γ-point phonons, permittivity and Born charges with their ground state (14 atoms, 5×5×5 k-mesh, further k-points of its own for the field's response): 37 s on 16 vCPUs (AMD EPYC).", "pydefect, finite-size charge corrections, 13 runs: 3 to 4 s each on 4 vCPUs (AMD EPYC), summing to 40 s.", "Its runs, timed or not, include those on the perfect crystal, and any on an element, but not those behind its hull of competing phases."]}}